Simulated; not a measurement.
{"formula": "La2O3", "space_group": "P-3m1", "property": "point defect", "of": {"defect": "F on O's site", "site": ["O", "1a", 0, 0, 0]}, "method": {"name": "r²SCAN supercell at one k-point, searched from several starting structures in PBEsol, corrected for its size, and set against HSE06's band edges, with the energies of the states that are stable or nearly so from a larger supercell of 120 atoms", "program": "VASP 6.6.1, with our DFT code for the band edges and the permittivity, and pydefect 0.10.1 for the correction", "known_error": "Twenty donors' levels were 0.15 eV from measured ones on average, but the seven deeper than 0.1 eV were 0.4 off and the worst 1.4; formation energies were 0.5 eV off for Schottky and Frenkel pairs, nearly all in halides, and a like calculation of neutral oxygen vacancies was 0.8 eV off; those tests had no larger supercell."}, "notes": ["Only the nearest neighbours are listed, so longer bonds may be left out. An element's sites are numbered in the order in which the structure lists them. HSE06 often makes so wide a gap too narrow, by a few tenths of an eV or, in the widest, by over 2 eV, so levels may lie further from one edge or both than is given, and one just inside the true gap may be missed. The edges' error also passes into the formation energies of charged states, and of those with a shallow or localised carrier.", "The remaining notes are on the crystal's structure and ground state.", "The gap in r²SCAN is typically 20 to 30% too narrow, by our tests."], "caution": "Some of these results are doubtful; see the notes after them.", "values": {"host_band_gap_eV": 5.29, "stable_charges": [1, 0], "further_charges_may_be_stable": true, "transition_levels": [{"charges": "+1/0", "above_valence_band_eV": null, "below_conduction_band_eV": null}], "formation_energy_with_fermi_level_at_valence_band_top_eV": {"+1": -4.04, "0": null}, "formation_energy_with_fermi_level_in_mid_gap_eV": -1.39, "growth_for_these_energies": {"favours_the_defect": "most", "chemical_potentials_from_elements_at_0_K_eV": {"F": -6.34, "O": -6.14}, "in_equilibrium_with": ["elemental La", "solid LaOF from the Materials Project"]}}, "structure": {"cell": {"a": 3.935, "c": 6.126}, "sites": [["La", "2d", "1/3", "2/3", 0.2461], ["O", "1a", 0, 0, 0], ["O", "2d", "1/3", "2/3", 0.6461]], "relaxed_in": "r²SCAN", "starting_structure": "a calculated one from the Materials Project"}, "ground_state": {"method": "r²SCAN", "program": "our DFT code", "energy_above_hull_meV_per_atom": 0, "magnetic_order": "none"}, "notes_on_the_results": {"notes": ["Charges from +1 to −1 were calculated, in a supercell of 60 atoms whose images lie 10.0 Å apart. There, at one mean-value k-point, away from Γ, VASP relaxed 17 defect structures with PBEsol, and then, with r²SCAN, the best at each charge that the defect held. A relaxation stops, often at its first step in the second functional, once it is predicted to gain under 4 meV more in the first or 8 meV in the second, and that gain is counted. One that runs out of steps may have up to 50 meV left. The size correction (after Kumagai and Oba) uses a static permittivity of 26 to 27 by axis. Each of two sites of O had its own search through the charges. The numbers here are for the site O1, on which the defect costs least in PBEsol at a charge of +1.", "Aligned by the mean electrostatic potential, HSE06's valence-band top lies 0.69 eV below r²SCAN's, and its conduction-band bottom 0.36 eV above r²SCAN's, whose gap is 4.24 eV with the supercell's settings. Unless it is said below, a deep level stays put while those edges move, so its depth changes by that edge's shift.", "With r²SCAN, VASP also relaxed the states that are stable or nearly so in a larger supercell, of 120 atoms whose images lie 13.6 Å apart, and corrected them likewise. That changed their energies by +0.04 eV at +1. The results include those changes, while the structures and any other state's energy are the first cell's. Counting from the valence-band top, the first cell alone gave (+1/0) not settled.", "The level (+1/0) isn't settled: at a charge of 0, the search for a trapped electron found only one that has at most a quarter of its orbital on any one atom, and whose depth this method can't give. It isn't known whether the defect can turn negative.", "At a charge of +1, it has 6 La at 2.82 Å and 6 O at 3.08 Å, where O had 6 La at 2.73 Å and 6 O at 3.14 Å.", "Much of the conduction-band bottom lies on La, whose 4f levels r²SCAN misplaces, so the defect's levels are less sure than usual. At a charge of −1 the extra electrons spread widely from each of the search's usual starting structures that settled in PBEsol, whose conduction band lies too low. So four distorted starting structures were relaxed again at a k-point where that band lies 0.05 eV higher. None gave a settled structure with those electrons localised in the gap. A DX centre isn't ruled out.", "The levels on the other site are only for information, and are from r²SCAN's energies in the first supercell, counted from HSE06's valence-band top. On O2 it costs 0.21 eV more in mid-gap, and has (+1/−1) unsettled at 4.89 eV. So a lower state on another site may have been missed.", "These further numbers aren't settled. A state at a charge of 0 isn't counted, since a carrier might trap itself more deeply. If it is counted, then by r²SCAN's own states, at +1, 0 and −1, (+1/0) lies 0.52 eV below the conduction-band bottom. At a charge of 0 the search for a trapped electron found one that is bound by 0.54 eV, but only 12% of it lies on its leading atom. The distortion that traps the electron costs 0.86 eV, so that its light would peak at 3.89 eV.", "These numbers aren't settled, and are only for information. With the Fermi level at the valence-band top, the formation energy came out at 1.23 eV or less at a charge of 0. A bound isn't a run's energy, but that of the next charge with a weakly bound carrier added.", "F₂ and O₂ are taken as no richer than at 1000 K and 1 bar, and all else is at 0 K. With the Fermi level less than 4.04 eV above the valence-band top its energy is below zero, so it would form until it had pushed the Fermi level back."]}, "run_times": {"this_property": ["Our DFT code, r²SCAN single point (5 atoms, 144 k-points): 5 s on 4 vCPUs (AMD EPYC).", "Our DFT code, HSE06 single point with band energies (5 atoms, 75 k-points, bands at 7 k-points): 27 s on 16 vCPUs (AMD EPYC).", "Our DFT code, r²SCAN single point with band energies (5 atoms, 288 k-points, bands at 4 k-points): 5 s on 4 vCPUs (AMD EPYC).", "Our DFT code, r²SCAN DFPT Γ-point phonons, permittivity and Born charges with their ground state (5 atoms, 144 k-points, further k-points of its own for the field's response): 17 s on 4 vCPUs (AMD EPYC).", "pydefect, finite-size charge corrections, 27 runs: 2 to 3 s each on 4 vCPUs, summing to 57 s.", "Its runs, timed or not, include those on the perfect crystal, and any on an element, but not those behind its hull of competing phases."]}}